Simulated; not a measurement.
{"property": "XPS core-level shifts at a defect", "host": "Hf₀.₅Zr₀.₅O₂ in hafnia's polar orthorhombic form, with Hf and Zr in alternate (001) planes", "formula": "HfZrO4", "space_group": "Pc", "defect": "La on a site of Hf", "symbol": "La_Hf(-1)", "charge": -1, "series": ["Core-level shifts of the host's atoms around a guest on a site of Hf in Hf₀.₅Zr₀.₅O₂ in hafnia's polar orthorhombic form, with Hf and Zr in alternate (001) planes"], "method": "Every value is calculated by DFT, and not measured, in the plane-wave PAW program VASP 6.6.1. The cell has 144 sites, on a lattice from r²SCAN in our DFT code, with one mean-value k-point, a cutoff of 410 eV and the PAW files Hf_sv_GW, La, O and Zr_sv. The start is the lowest state of this charge in an earlier search of many sites, shapes and spins, in r²SCAN and HSE06. Its relaxation is in the meta-GGA r²SCAN, as a closed shell. That state's bonds, charges and core levels are used to choose at most three atoms, within 5.5 Å of the defect. On that structure, r²SCAN, the screened hybrid HSE06 and the GGA PBEsol give each one's binding energy as the difference of two total energies (ΔSCF), without and with a whole core hole. Its electron leaves the cell, the valence electrons relax, and the atoms and the other core electrons are held. The hole has no spin, and there is no spin–orbit coupling. Such an energy holds a constant of the PAW file, so only its shift is given, from a reference in the same supercell. Our own code aligns each cell with the perfect one by its far atoms' core levels, and takes out the potential of a charged defect's images, as Kumagai and Oba's point charges (Phys. Rev. B 89, 195205) in the crystal's calculated static permittivity. Bader charges are from critic2, with the smooth valence density summed in the whole density's basins, so they can differ from all-electron ones. The warm-ups start from neutral atoms' density, which in a charged cell draws a harmless warning from VASP's mixer (BRMIX).", "definitions": "A positive shift is to a higher binding energy. It's that between two peaks of one sample, with one Fermi level, in the limit of few defects. A defect that moves the Fermi level also moves all the peaks together, which isn't counted. A charged defect's own potential is counted, with no screening by free carriers or by a nearby defect of the other sign. The initial-state part is from the Kohn–Sham core level in the ground state, and the screening part is the rest, which is negative where the electrons screen the hole better than at the reference. The final state is the one that an SCF with a closed shell reached, and there are no satellites, widths or intensities. Few atoms lie beside a dilute defect, so a shift doesn't show that its peak could be seen. A small v is a vacancy.", "lab_check": "This method missed its lab check, whose mark was a mean miss of 25%. On 36 shifts of a host's atom with one or two known bonds changed, r²SCAN's mean miss was 0.63 eV, or 56% of the measured shifts' mean size (59% in HSE06 and 52% in PBEsol). Of the 34 that were measured at 0.3 eV or more, it gave 33 the right sign and 1 almost no shift, but it gave the smaller shift of Si–H in silicon the wrong sign. All are lines of O, C, Si, Ge or As, so no metal's line was checked, and none was measured at a lone defect in a bulk crystal. They are of the same bond at a surface, at an interface or in a film, where its strain, screening and charge differ. Our shift was too large in 13 of the 14 where our defect was charged (mostly O–H), and too small in 15 of the 22 where it was neutral. On 6 shifts between two forms of a guest, mostly in heavily doped or implanted samples, r²SCAN's mean miss was 2.55 eV (89%), with every sign right. Most of that miss is from two shifts in SiO₂ between forms of opposite charge, which it made about 2.5 times too large.", "known_error": "In our tests in r²SCAN, a cell about twice as large moved 35 shifts at 16 charged defects by a mean 0.02 eV (1.5% of their mean size) and at most 0.08, and 12 shifts at 6 neutral ones by a mean 0.04 eV (6%) and at most 0.15, at a deep defect in silicon. A cutoff of 600 eV with harder PAW files for the light elements moved 20 shifts by a mean 0.01 eV (0.7%). Like atoms' core levels in the perfect cells differ by up to 0.04 eV, and mostly by under 0.01, so a shift of under 0.1 eV means little. Searching 61 defects again, with three times the random moves, found a lower state at 7 of their 183 stable charges (4%).", "notes": ["La's own line isn't given, as charge that falls into its 4f shell splits that line.", "In our tests on a few gas molecules, this PAW file for Hf, with its frozen core, made Hf 4f shifts from the HfO₂ molecule's line about 0.3 eV (19%) larger than all-electron ΔSCF's in PySCF."], "lines": [{"line": "O 1s", "atom": "O6", "which": "the O whose bonds the defect changes most, or one of several such, which is on or near a site of its own, 2.4 Å from the nearest part of the defect", "neighbours_in_r²SCAN": "2 Zr at 2.11 to 2.24 Å, 1 Hf at 2.15 Å and 1 La at 2.43 Å", "Bader_charge_in_r²SCAN_e": -1.35, "against": "the line of O on the same kind of site in the perfect crystal", "shift_eV": {"r²SCAN": -0.49, "HSE06": -0.5, "PBEsol": -0.46}, "shift_from_the_mean_line_of_all_its_sites_eV": {"r²SCAN": -0.26, "HSE06": -0.25, "PBEsol": -0.23}, "agreement_between_methods": "The three methods agree on the sign. They span 0.04 eV, or 8% of their mean size.", "parts_in_r²SCAN_eV": {"initial_state": -0.43, "screening": -0.06}, "alignment_and_images_included_in_r²SCAN_eV": -0.05, "reference_sites_in_r²SCAN": [{"share": 0.25, "neighbours": "2 Hf at 2.12 to 2.24 Å and 2 Zr at 2.15 to 2.26 Å", "Bader_charge_e": -1.34, "shift_from_the_mean_eV": 0.21}, {"is_this_atom's": true, "share": 0.25, "neighbours": "2 Hf at 2.13 to 2.25 Å and 2 Zr at 2.13 to 2.26 Å", "Bader_charge_e": -1.34, "shift_from_the_mean_eV": 0.23}, {"share": 0.25, "neighbours": "2 Hf at 2.04 to 2.13 Å and 1 Zr at 2.17 Å", "Bader_charge_e": -1.32, "shift_from_the_mean_eV": -0.22}, {"share": 0.25, "neighbours": "2 Zr at 2.04 to 2.16 Å and 1 Hf at 2.13 Å", "Bader_charge_e": -1.32, "shift_from_the_mean_eV": -0.22}]}, {"line": "Zr 3d", "atom": "Zr17", "which": "of the Zr at and around the defect, the one with the largest initial-state shift, which is on or near a site of its own, 3.7 Å from the nearest part of the defect", "neighbours_in_r²SCAN": "7 O at 2.02 to 2.35 Å", "Bader_charge_in_r²SCAN_e": 2.65, "against": "the line of Zr in the perfect crystal", "shift_eV": {"r²SCAN": -0.32, "HSE06": -0.33, "PBEsol": -0.3}, "agreement_between_methods": "The three methods agree on the sign. They span 0.03 eV, or 9% of their mean size.", "parts_in_r²SCAN_eV": {"initial_state": -0.33, "screening": 0.01}, "alignment_and_images_included_in_r²SCAN_eV": -0.04, "reference_sites_in_r²SCAN": [{"neighbours": "7 O at 2.04 to 2.26 Å", "Bader_charge_e": 2.67}]}, {"line": "Hf 4f", "atom": "Hf18", "which": "of the Hf at and around the defect, the one with the largest initial-state shift, which is on or near a site of its own, 3.8 Å from the nearest part of the defect", "neighbours_in_r²SCAN": "7 O at 1.98 to 2.28 Å", "Bader_charge_in_r²SCAN_e": 2.63, "against": "the line of Hf in the perfect crystal", "shift_eV": {"r²SCAN": -0.26, "HSE06": -0.27, "PBEsol": -0.25}, "agreement_between_methods": "The three methods agree on the sign. They span 0.02 eV, or 8% of their mean size.", "parts_in_r²SCAN_eV": {"initial_state": -0.25, "screening": -0.01}, "alignment_and_images_included_in_r²SCAN_eV": -0.04, "reference_sites_in_r²SCAN": [{"neighbours": "7 O at 2.04 to 2.25 Å", "Bader_charge_e": 2.66}]}], "structure_in_r²SCAN": {"shape": "One La lies on a 7-fold site of Hf, with 8 O at 2.23 to 3.00 Å.", "largest_force_eV_per_Å": 0.02, "triplet_above_the_closed_shell_at_this_structure_and_k_point_eV": 4.58, "nearest_and_most_shifted_atoms": {"columns": "atom, x, y and z (Å from the defect's middle), Bader charge (e), and initial-state shift (eV; Hf 4f, O 1s and Zr 3d) from its own site in the perfect crystal, or for one of the defect's own atoms from its reference", "rows": ["La1 0.000 0.000 0.000 +2.14 –", "O2 -0.898 1.826 -0.901 -1.31 -0.42", "O3 -1.416 -1.217 1.348 -1.33 -0.34", "O4 1.957 1.021 -0.866 -1.31 -0.38", "O5 0.679 0.938 2.089 -1.31 -0.33", "O6 1.262 -1.568 -1.360 -1.35 -0.43", "O7 -1.619 -1.209 -1.360 -1.33 -0.24", "O8 1.406 -1.522 1.328 -1.33 -0.36", "O9 -1.945 1.549 1.670 -1.34 +0.00", "O10 0.606 0.912 -3.300 -1.32 -0.15", "Zr11 2.417 -0.082 2.550 +2.65 -0.25", "Zr12 2.409 -0.082 -2.590 +2.67 -0.24", "Zr13 -0.234 -2.449 -2.567 +2.67 -0.14", "Zr14 -0.233 -2.481 2.543 +2.66 -0.14", "Hf15 -2.575 -2.482 -0.013 +2.65 -0.18", "O16 -3.430 0.937 -0.754 -1.33 -0.11", "Zr17 -0.251 2.650 -2.631 +2.65 -0.33", "Hf18 2.755 2.641 -0.049 +2.63 -0.25", "O19 -1.503 4.131 -1.312 -1.33 -0.30"]}, "primitive_cell_Å": ["0.0000 5.0511 0.0000", "-0.0077 0.0000 5.0781", "5.2654 0.0000 -0.0080"], "supercell_matrix": [[-2, 1, -1], [1, -2, -1], [-1, -2, 1]], "nearest_image_Å": 12.5}, "run_times": ["r²SCAN relaxation in VASP, with core levels and a triplet's single point (144 atoms): 841 s on 16 vCPUs (Intel Xeon).", "r²SCAN relaxation of the perfect cell in VASP, with core levels (144 atoms): 748 s on 16 vCPUs (AMD EPYC).", "r²SCAN single point in VASP, and its Bader charges in critic2, 2 runs (144 atoms): 243 to 330 s each on 16 vCPUs (AMD EPYC).", "r²SCAN single points without a core hole and with each, in VASP, from a semilocal warm-up, 4 runs (144 atoms): 438 to 1,071 s each on 16 vCPUs (AMD EPYC, Intel Xeon).", "HSE06 single point without a core hole, in VASP, from a semilocal warm-up, 2 runs (144 atoms): 1,097 to 1,276 s each on 16 vCPUs (AMD EPYC, Intel Xeon).", "HSE06 single point with a core hole, in VASP, from a semilocal warm-up, 9 runs (144 atoms): 953 to 2,288 s each on 16 vCPUs (AMD EPYC, Intel Xeon).", "PBEsol single points without a core hole and with each, in VASP, from a semilocal warm-up, 4 runs (144 atoms): 208 to 857 s each on 16 vCPUs (AMD EPYC).", "PBEsol single point without a core hole, in VASP, from a semilocal warm-up (144 atoms): 122 s on 16 vCPUs (AMD EPYC)."]}